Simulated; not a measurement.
{"fragment": "Ni(CH3C(O)CHC(CH2)O)(acac)", "formula": "NiC10H13O4", "abbreviations": {"acac": "acetylacetonate, C5H7O2"}, "face": "NiSi(010)", "about": "Part of a network of reactions for the thermal atomic layer deposition of NiSi on itself. The slab was cut from the crystal at rev-vdW-DF2's lattice (a = 5.156, b = 3.364, c = 5.600 Å), and is 6.7 Å thick, with its lowest 40% of atoms held and Ni and Si outermost. In rev-vdW-DF2 its surface energy is 16% above that of the lowest face that was tried, (111), at chemical potentials midway between those of the film's equilibria with its two neighbouring solids. In rev-vdW-DF2's tests of this slab with Cl, CO and an adatom, a finer k-mesh than the energies' moved an energy of adsorption by up to 0.01 eV (0.9%), a wider cell (where the site was the same) by 0.05 eV (3.9%), and more held layers by 0.03 eV (2.3%), where the percentages are of those energies' mean size. Large adsorbates in the wide cell also shift the top atoms sideways, by up to 0.5 Å, which those tests don't cover. ", "method": "Plane-wave PAW DFT. rev-vdW-DF2 made the structures and vibrations, from starts that learned potentials proposed, and r²SCAN+rVV10, optB88-vdW and RPBE are single points on those structures. optB88-vdW is close kin to rev-vdW-DF2, so their agreement shows little, and RPBE has no dispersion, so it binds large fragments too weakly. A star marks what is adsorbed. Each fragment is alone in its cell on a clean face, where a film that grows is crowded and rough. Energies are electronic, with no zero-point energy unless they say so. The slab is Ni60Si60, with its lowest 48 atoms held, in a cell of 1.73 nm² by 25 Å, with a dipole correction. Its k-mesh is 2×2 shifted for structures and 3×3 shifted for energies, which are extrapolated from a Gaussian smearing of 0.2 eV. Each energy had a search for lower electronic states. rev-vdW-DF2's also tested for a magnet, and the other methods have spin only where it found one. Free molecules and solids were relaxed in rev-vdW-DF2 too, in cells and meshes of their own, and each method has one cutoff for them and the slab. Atoms count as bonded within 1.22 times the sum of their covalent radii plus 0.1 Å, and hollows of different stacking aren't told apart. Wavenumbers are with the slab held still, so by the reduced mass the stretch of a bond to one of its atoms is too low, by up to about half where that atom is much the lighter.", "search": "The learned potential PET-MAD relaxed 112 starts, which were made by docking it at random sites. It then tried 96 changes to the lowest. Another learned potential relaxed 144 more starts. DFT relaxed 4 of the proposed structures.", "known_errors": ["Against 9 binding energies of H, O and small molecules on Ru, Rh and Ir, derived from measurements, the mean absolute error was 0.33 eV (29% of the mean size) in rev-vdW-DF2, 0.49 (43%) in r²SCAN+rVV10, 0.33 (29%) in optB88-vdW and 0.29 (25%) in RPBE. In rev-vdW-DF2, all of them were too strong. RPBE's error is mostly that of NH₃ and two alkanes, which it binds too weakly or not at all. In rev-vdW-DF2, 7 differences between them of over 0.2 eV (0.61 on average) were 25% off, and 100% had the right sign. So rev-vdW-DF2 missed our pass mark (0.2 eV and 25%, with differences under 50% off and 85% right in sign). Trends between faces are barely tested. No measured case had a halogen, a precursor or a large ligand, or was on Mo or a compound.", "In all 26 whole reactions that were checked against tabulated enthalpies (of metal halides, carbonyls and RuO₄), all four methods put the way from the gaseous precursor to the film too far uphill, by a mean 1.6 to 1.9 eV a molecule (47% to 57% of the mean size). Their spread doesn't show this error, and how it's shared among the steps is unknown.", "A random 75 early fragments were searched again, about three times as hard and from another seed. In rev-vdW-DF2 that found a state over 0.1 eV lower (3% of a mean formation energy) in 6 of them, by at most 0.8 eV. The larger ones among them had had about 50 to 65 starts on PET-MAD, where later ones have 112."], "first_starts_that_became_something_else_on_PET-MAD": {"Ni(acac)* + CH3C(O)CHC(CH2)O*": 4, "Ni(CH3C(O)CHC(CH2)O)* + acac*": 4, "Ni(CH3C(O)CH(CH2)CO)(acac)*": 1}, "formation_energy_eV": {"reaction": "Ni(solid) + 10 CH4(g) + 4 H2O(g) → Ni(CH3C(O)CHC(CH2)O)(acac)* + 17.5 H2(g)", "rev-vdW-DF2": 7.32, "r²SCAN+rVV10": 8.18, "optB88-vdW": 6.96, "signs": "agree"}, "in_rev-vdW-DF2": {"bonded": "Ni to 2 Ni and 2 Si; C to 1 Si; O to 1 Si (×2); O to 1 Ni", "bonds_to_the_slab_Å": {"Ni1–Si(s)": [2.21, 2.41], "Ni1–Ni(s)": [2.56, 2.58], "C2–Si(s)": [1.98], "O6–Si(s)": [1.75], "O20–Si(s)": [1.75], "O28–Ni(s)": [2.13]}, "own_bonds_Å": {"C2–C5": 1.47, "C5–O6": 1.33, "C5–C7": 1.41, "C7–C9": 1.45, "C9–C10": 1.51, "Ni1–O14": 1.94, "C9–O14": 1.27, "C15–C19": 1.49, "C19–O20": 1.32, "C19–C21": 1.38, "C21–C23": 1.42, "C23–C24": 1.5, "Ni1–O28": 2.01, "C23–O28": 1.28}, "bader_charge_e": -2.07, "bader_charges_e": {"Ni1": 0.26, "C2": -0.54, "C5": 0.64, "O6": -1.34, "C7": -0.11, "C9": 0.81, "C10": 0.01, "O14": -1.12, "C15": 0.02, "C19": 0.65, "O20": -1.35, "C21": -0.03, "C23": 0.77, "C24": 0.01, "O28": -1.14}, "work_function_eV": {"clean": 5.02, "with_it": 3.86}, "d_band_centre_of_the_bonded_atoms_when_clean_eV": -2.02, "largest_move_of_a_slab_atom_Å": 0.51, "poses_and_their_eV_above_it_on_the_structures_mesh": [["Ni to 2 Ni and 2 Si; C to 1 Si; O to 1 Si (×2); O to 1 Ni", 0.0], ["Ni to 2 Ni and 2 Si; C to 1 Si; O to 1 Si (×2); C to 1 Ni (×2); O to 1 Ni", 0.11], ["Ni to 2 Ni and 3 Si; C to 1 Si; O to 1 Si (×2); O to 1 Ni", 0.22]], "structure_Å": "Ni1 0.00 0.00 1.03; C2 -4.19 -2.70 1.84; H3 -5.00 -2.46 2.54; H4 -3.78 -3.70 2.04; C5 -3.14 -1.68 1.86; O6 -1.91 -2.05 1.51; C7 -3.38 -0.35 2.24; H8 -4.39 -0.17 2.63; C9 -2.38 0.58 2.72; C10 -2.84 1.73 3.57; H11 -3.93 1.85 3.57; H12 -2.37 2.66 3.21; H13 -2.50 1.57 4.61; O14 -1.13 0.49 2.52; C15 3.26 2.81 3.43; H16 3.65 2.60 4.43; H17 2.51 3.61 3.48; H18 4.08 3.18 2.79; C19 2.66 1.60 2.79; O20 2.05 1.88 1.65; C21 2.78 0.34 3.36; H22 3.41 0.31 4.25; C23 2.18 -0.90 3.01; C24 2.60 -2.14 3.76; H25 1.71 -2.68 4.10; H26 3.12 -2.81 3.05; H27 3.26 -1.92 4.60; O28 1.28 -1.09 2.12; Ni(s) 0.20 0.57 -1.47; Si(s) -1.63 0.95 -0.12; Si(s) 1.98 1.04 0.12; Ni(s) 2.02 -1.29 0.13; Si(s) -5.09 -2.83 0.07; Si(s) -1.47 -2.80 -0.01"}, "run_times": ["a search for a fragment's poses with the learned potential PET-MAD (148 atoms): 2,012 s on 16 vCPUs (Intel Xeon).", "relaxations with a learned potential, and not DFT (148 atoms): 42 s on one shared H100.", "rev-vdW-DF2 relaxation of a slab, 5 runs (120 to 148 atoms): 128 to 2,065 s each on 16 vCPUs (AMD EPYC, Intel Xeon).", "rev-vdW-DF2 single point on a slab, with a search for lower electronic states, 3 runs (120 to 148 atoms): 95 to 1,882 s each on 16 vCPUs (Intel Xeon).", "r²SCAN+rVV10 single point on a slab, with a search for lower electronic states, 2 runs (120 to 148 atoms): 472 to 734 s each on 16 vCPUs (Intel Xeon).", "optB88-vdW single point on a slab, with a search for lower electronic states, 2 runs (120 to 148 atoms): 124 to 127 s each on 16 vCPUs (AMD EPYC).", "RPBE single point on a slab, with a search for lower electronic states, 2 runs (120 to 148 atoms): 119 to 129 s each on 16 vCPUs (Intel Xeon).", "rev-vdW-DF2 force constants of an adsorbate by finite differences in the DFT code, 5 runs (148 atoms): 1,146 to 2,161 s each on 16 vCPUs (AMD EPYC, Intel Xeon)."]}